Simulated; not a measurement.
{"formula": "Zr2Ni", "space_group": "I4/mcm", "property": "sound speeds, the Debye temperature, and rough estimates of the thermal conductivity", "method": {"name": "Christoffel's equation for sound, starting from the crystal as relaxed in r²SCAN+D4", "program": "dft", "run_in": "r²SCAN+D4", "by_quantity": ["Debye temperature, longitudinal speed of sound, transverse speed of sound: r²SCAN+D4, from the elastic constants"], "in_general": "The elastic constants, from strained cells in the ground state's own method, give the speeds and the Debye temperature. Cahill's model gives the conductivity of a glass, and Slack's formula a rough one for the crystal, with no scattering calculated and the anharmonicity guessed from Poisson's ratio. In our test on 51 measured crystals, with r²SCAN's elastic constants, Slack's was typically off by a factor of 2.6, either way. The ground state's own program gives the stresses. Our own scripts fit the elastic constants to them, and apply the published formulas."}, "values": {"longitudinal_sound_speed_of_a_polycrystal_in_km/s": 4.5, "shear_sound_speed_of_a_polycrystal_in_km/s": 1.57, "Debye_mean_of_the_sound_speeds_in_km/s": 1.7, "highest_sound_speed_in_any_direction_in_km/s": 4.78, "lowest_sound_speed_in_any_direction_in_km/s": 0.8, "acoustic_impedance_of_a_polycrystal_in_MRayl": 33.0, "Debye_temperature_from_the_elastic_constants_in_K": 192, "least_lattice_thermal_conductivity_at_300_K_by_Cahill's_model_in_W/(m_K)": 0.57, "lattice_thermal_conductivity_at_300_K_by_Slack's_formula_in_W/(m_K)": null}, "structure": {"cell": {"a": 6.463, "c": 5.23}, "sites": [["Zr", "8h", 0.1642, 0.6642, 0], ["Ni", "4a", 0, 0, 0.25]], "relaxed_in": "r²SCAN+D4", "starting_structure": "a measured one from the Crystallography Open Database"}, "notes_on_the_results": {"notes": ["Sound, from the elastic constants by the DFT code's r²SCAN+D4: in a polycrystal 4.50 km/s lengthwise and 1.57 in shear, from a bulk modulus of 124 GPa, a shear modulus of 18.0 GPa and a density of 7.33 g/cm³. Its acoustic impedance is 33.0 MRayl.", "The three waves' speeds in km/s are 4.78, 1.84 and 0.80 along a; 4.70, 1.84 and 1.84 along c. Over all directions they range from 0.80 to 4.78.", "Debye temperature: 192 K, from a mean speed of 1.70 km/s, which is over the single crystal's directions and weights the slowest waves most.", "Cahill's model gives 0.57 W/(m K) at 300 K for the conductivity that its lattice would have as a glass, which is roughly the least that it could have.", "In r²SCAN+D4 it is a metal, whose electrons carry and scatter heat, so Slack's estimate is left out.", "A scan of these strained cells with the program dftd4 found no sharp step in D4."]}, "run_times": {"this_calculation": ["r²SCAN+D4 relaxation in a fixed cell for the elastic constants, 5 runs (6 atoms, 13×13×13 k-mesh): from 26 s (3 steps) to 2.3 min (4 steps) on 16 vCPUs, summing to 6.1 min.", "dftd4, D4 dispersion coefficients under strain (6 atoms): 1 s on 4 vCPUs (Intel Xeon).", "Together these used 98 vCPU-minutes."]}}